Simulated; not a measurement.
{"formula": "BaCo(CO3)2", "space_group": "P-1", "property": "magnetic ground state among collinear orders", "method": {"name": "r²SCAN+U (U = 2.3 eV on Co)", "program": "dft", "known_error": "On oxides and halides with a U in our tests, it told rightly whether a magnet has a net moment or is an antiferromagnet in 158 of 184, missed measured ordered moments by 0.3 μB on average, and gave an order to 10 of 11 that really have none. Its competing phases and elements may have used one too. Put on one zero, their energies agreed within 0.13 meV per atom in nine of ten, but about one magnetic run in fifty ended in another state."}, "notes": ["The moments are spins alone, and a site's is that within a sphere whose radius is about 0.4 of its atom's shortest bond.", "The crystal's structure is within 0.1 Å of space group R-3.", "In our tests on oxides, the gap in r²SCAN with a U missed measured ones by 0.5 eV on average, and was about as often too wide as too narrow.", "The nearest spins form triangles, whose three spins can't all be opposed. So a non-collinear order, which this search leaves out, may be lower.", "With a U, an order of the d orbitals can distort a crystal far more than it really does."], "caution": "Some of these results are doubtful; see the notes after them.", "structure": {"cell": {"a": 5.021, "b": 5.024, "c": 6.364, "alpha": 66.96, "beta": 89.83, "gamma": 60.12}, "sites": [["Ba", "1a", 0, 0, 0], ["Co", "1f", 0.5, 0, 0.5], ["C", "2i", 0.2408, 0.5213, 0.716], ["O", "2i", 0.0455, 0.3902, 0.2757], ["O", "2i", 0.339, 0.711, 0.7229], ["O", "2i", 0.4382, 0.2267, 0.7239]], "relaxed_in": "r²SCAN+U (U = 2.3 eV on Co)", "starting_structure": "a calculated one from the Alexandria database"}, "values": {"magnetic_order": "antiferromagnetic", "kind_of_order_is_decided_in_this_method": true, "net_moment_μB_per_formula_unit": 0.0, "site_moments_μB": {"Co": [2.64, -2.64]}, "list_of_orders": [{"order": "the ground state's order (spins opposed in 2/3 of the Co–Co pairs at 5.03 Å, all at 6.36 Å, none at 6.38 Å and none at 6.40 Å)", "energy_meV_per_magnetic_atom": -7.0}, {"order": "spins opposed in 2/3 of the Co–Co pairs at 5.03 Å, none at 6.36 Å, all at 6.38 Å and all at 6.40 Å", "energy_meV_per_magnetic_atom": -7.0}, {"order": "spins opposed in 2/3 of the Co–Co pairs at 5.03 Å, none at 6.36 Å, none at 6.38 Å and all at 6.40 Å", "energy_meV_per_magnetic_atom": -5.9}, {"order": "spins opposed in 2/3 of the Co–Co pairs at 5.03 Å, all at 6.36 Å, all at 6.38 Å and none at 6.40 Å", "energy_meV_per_magnetic_atom": -5.9}, {"order": "parallel spins", "energy_meV_per_magnetic_atom": 0}]}, "ground_state": {"method": "r²SCAN+U", "program": "dft", "energy_above_hull_meV_per_atom": 26}, "notes_on_the_results": {"notes": ["By their coarse meshes of k-points, the list's energies can be several meV off.", "The crystal's relaxation began in space group R-3 with 10 atoms in the primitive cell, and didn't keep that symmetry.", "Spins are opposed in 2/3 of the Co–Co pairs at 5.03 Å and in all at 6.36 Å. The spins form alternating (011) layers, 4.2 Å apart.", "This is the lowest state found from nine collinear starts. The list's distances and energies, per Co, are from rougher runs with fewer k-points, on the structure relaxed from parallel spins. With the full k-points, and relaxed only where that promised a gain, this state lies 7.0 meV per Co below parallel spins. Relaxing this order promised next to no gain, so its structure is the one to which the parallel start relaxed. The list leaves out further states, from −4.2 up.", "The electrons with a U may settle in several states, and this is the lowest that a search found in this cell. The orbitals with a U have less symmetry than the starting structure, and the atoms were free to follow. A run that starts from free atoms' orbitals, with high parallel spins, ends instead in a metal. That lies 91 meV per atom above the lowest state that a search of the orbitals finds, with both on a starting guess that a learned potential had relaxed and DFT hadn't."]}}